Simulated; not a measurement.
{"formula": "FeBi2", "space_group": "I4/mcm", "property": "electric field gradients and quadrupole couplings", "method": {"name": "r²SCAN", "program": "dft", "known_error": "In our tests on 74 crystals, none a known magnet or with a U, 83 quadrupole couplings lay typically 10% from the measured ones, but small ones can be far off, and in four salts with nearly degenerate d orbitals Fe's Mössbauer splittings were mostly 1.6 to 3 times too large."}, "notes": ["The gradients are for atoms at rest. Vzz is the tensor's principal value of largest size. A coupling is the size of eQVzz/h, for the isotope's tabulated quadrupole moment Q (Stone, IAEA, INDC(NDS)-0833, 2021, and for Bi arXiv:2503.19488). The gradients are calculated with harder PAW data than usual, which can change the gradients at elements other than Bi by about a tenth.", "Spin–orbit coupling is left out, which can move the gradients at and beside Bi. In our tests it moved some heavy elements' by next to nothing, and Bi's in Bi₂Se₃ by over half.", "The remaining notes are on the crystal's structure and ground state.", "r²SCAN can give a metal moments that are too large, or that the real one lacks, and can choose the wrong order."], "caution": "Some of these results are doubtful; see the notes after them.", "values": {"sites": {"Fe": {"Vzz_1e21_V_per_m2": 1.81, "asymmetry": 0.34}, "Bi": {"Vzz_1e21_V_per_m2": -30.5, "asymmetry": 0.23, "Vzz_axis": "at right angles to c", "isotope": "209Bi", "quadrupole_coupling_size_MHz": 311, "highest_NQR_line_MHz": 51.6}}}, "structure": {"cell": {"a": 7.178, "c": 5.566}, "sites": [["Fe", "4a", 0, 0, 0.25], ["Bi", "8h", 0.1651, 0.6651, 0]], "relaxed_in": "r²SCAN", "starting_structure": "a calculated one from the Open Quantum Materials Database"}, "ground_state": {"method": "r²SCAN", "program": "dft", "energy_above_hull_meV_per_atom": 360, "magnetic_order": "antiferromagnetic"}, "notes_on_the_results": {"notes": ["By Löwdin's projections, Bi's p orbital along the axis of Vzz holds 1.25 electrons, and the two across it 1.04 each on average. These counts move charge from anions to cations, so they compare only between sites with like neighbours, and to about 0.03 electron. In our tests such counts followed large changes of a gradient, but not always those of about 10%.", "At Fe, a coarser mesh of k-points may change the gradient by up to a quarter, or by 0.04 × 10²¹ V/m² where it is small.", "The gradients are those of the magnetic state, whose order, uneven filling of the orbitals or slight distortion can give a site a gradient or an asymmetry that the structure's symmetry forbids. Where it makes a site's atoms differ, the largest is given. Vzz runs from −30.5 to −24.3 at Bi. An NQR line leaves out the hyperfine field of that order, which would split it.", "The remaining notes are on the crystal's structure and ground state.", "In its magnetic order, a distortion strains the crystal by up to 1.9%, which is averaged out in the structure that is given."]}, "run_times": {"this_property": ["r²SCAN single point with electric field gradients, 2 runs (12 atoms, spin-polarised, 800 eV cutoff): 59 s (320 k-points) and 97 s (800 k-points) on 16 vCPUs (AMD EPYC).", "r²SCAN single point (12 atoms, 320 k-points, spin-polarised): 57 s on 16 vCPUs (AMD EPYC).", "Together these used 57 vCPU-minutes."]}}